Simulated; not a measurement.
{"formula": "Ag2GeS3", "space_group": "Imm2", "property": "lattice thermal conductivity", "of": {"temperature_K": 300}, "method": {"name": "the phonons' Boltzmann equation with three-phonon, four-phonon and isotope scattering, and wave-like tunnelling between branches, on forces from r²SCAN", "program": "The DFT code, phono3py 4.13 and FourPhonon 1.3, with our own scripts for the force constants", "known_error": "In our tests near 300 K, some in PBEsol, crystals that were too anharmonic for this method or had imaginary modes came out at 0.3 to 4 times the measured value."}, "notes": ["The crystal is taken as perfectly ordered, and any mixing of its elements on one kind of site, as in a solid solution, would usually lower the conductivity, and greatly if their masses differ widely.", "An element's sites are numbered in the order in which the structure lists them.", "Wavevectors q are in the reciprocal axes of the conventional cell. After ≡ comes the shortest equivalent one.", "The remaining notes are on the crystal's structure and ground state.", "r²SCAN puts Cu's and Ag's filled d levels too high, so such a compound's gap is typically 0.6 to 1.1 eV too narrow, and can close."], "caution": "Some of these results are doubtful; see the notes after them.", "structure": {"cell": {"a": 3.761, "b": 11.754, "c": 6.039}, "sites": [["Ag", "4d", 0, 0.342, 0], ["Ge", "2a", 0, 0, 0.028], ["S", "2b", 0, 0.5, 0.2902], ["S", "4d", 0, 0.1575, 0.2161]], "relaxed_in": "r²SCAN", "starting_structure": "a calculated one from the Alexandria database"}, "values": {"conductivity_W_per_m_K": null}, "ground_state": {"method": "r²SCAN", "program": "dft", "energy_above_hull_meV_per_atom": 28, "magnetic_order": "none"}, "notes_on_the_results": {"notes": ["The conductivity isn't settled, since at 300 K the calculated widths of its phonons are on average 12.2% of their frequencies, and we trust this perturbation theory only up to 8%. Without four-phonon scattering, whose calculated rates are unsure once they are so high, the mean width would be 7.9%. The fitted force constants give no imaginary phonon.", "The solution itself came to 0.50 W/(m K), as a mean over directions. That and the figures below may be far off, and count as no values. In our tests, crystals that were too anharmonic mostly came out at 0.4 to 0.9 times their measured conductivities, but CuI at 4 times. The force constants were fitted to the forces in 244 randomly displaced supercells, without the long-range forces of Born charges, for which the crystal's gap in r²SCAN is too narrow.", "By direction, the solution came to 0.83 W/(m K) along a, 0.32 along b and 0.35 along c.", "The heat capacity is 1.72 MJ/(m³ K). In displacements as large as classical thermal motion's, the cubic forces are 23% of the harmonic ones. The strongest bonds set that figure, which says little of a loosely held atom. Over all the modes, most of which carry little heat, the phonons' widths are on average 12.2% of their frequencies, and would be 7.9% without four-phonon scattering. Four-phonon collisions make 33% of the scattering of those that carry the heat.", "Half of the heat is carried by phonons below 84 cm⁻¹, and nine tenths below 234, in a spectrum that reaches 439 and whose widest gap runs from 320 to 376. Half is carried by free paths of over 1.8 nm, in modes that hold 2.6% of the heat capacity. Half is carried by phonons that are faster than 1.8 km/s, and half by those that live longer than 0.95 ps. These medians follow whichever modes still carry the heat, so more scattering can raise them. Those figures are of the mean over directions. In the worst one, half of the heat is carried by modes that hold 0.24% of the heat capacity, and the carriers' velocities have a median component that way of 1.1 km/s, and their lifetimes a median of 2.4 ps. In the best, those are 2.6%, 2.1 km/s and 0.77 ps.", "By frequency, in steps of 50 cm⁻¹ from zero, the shares of the heat are 41, 16, 19, 7, 11 and 2%, with 3% above 300. By branch, counted from the lowest at each wavevector, the first 6 carry 14, 13, 6, 8, 1 and 3%, and the other 12 together 53%.", "These are the 8 modes with the largest shares of the heat on this mesh of 2,090 wavevectors, each with its number of equivalent wavevectors, its frequency, speed and lifetime, and their joint share: branch 2 at q = (0, 1/5, 0), ×2, 12 cm⁻¹, 2.0 km/s, 26 ps, 2.0%; branch 4 at q = (1/19, 0, 1/11), ×4, 28 cm⁻¹, 3.6 km/s, 5.6 ps, 2.0%; branch 1 at q = (0, 0, 1/11), ×2, 10 cm⁻¹, 1.9 km/s, 34 ps, 1.9%; branch 2 at q = (1/19, 0, 0), ×2, 10 cm⁻¹, 2.3 km/s, 24 ps, 1.8%; branch 4 at q = (0, 1/5, 1/11), ×4, 31 cm⁻¹, 3.6 km/s, 4.3 ps, 1.6%; branch 1 at q = (1/19, 1/5, 1/11), ×8, 11 cm⁻¹, 1.6 km/s, 11 ps, 1.4%; branch 1 at q = (0, 1/5, 1/11), ×4, 11 cm⁻¹, 1.6 km/s, 18 ps, 1.3%; branch 2 at q = (1/19, 0, 1/11), ×4, 11 cm⁻¹, 1.5 km/s, 19 ps, 1.2%. The modes nearest Γ also stand for the longer waves that the mesh misses, so their shares, and those of the lowest frequencies, depend on the mesh. The four-phonon rates are sampled at random, so the lifetime and share of a mode that is scattered mostly that way can be far off.", "It would be 53% higher without four-phonon scattering, the same with one isotope of each element, and 1% lower by relaxation times, which treat every collision as resisting the flow. Tunnelling between modes gives 32% of it, or 0.16 W/(m K), which is left out of the shares of the heat above. Our own correction for the longest sound waves, which phono3py's mesh samples poorly, gives 5% of the conductivity. In grains of 100 nm, whose walls scatter every phonon, it is 0.47 W/(m K), or 94% as much. That includes 0.16 W/(m K) of tunnelling, which was calculated again with the walls' scattering added to the modes' widths. Of the heat in those grains, tunnelling aside, half is carried below 92 cm⁻¹ and nine tenths below 235, and the lowest three branches carry 30%. With tunnelling, the conductivity within such a grain is 0.80 W/(m K) along a, 0.30 along b and 0.32 along c. Tunnelling isn't calculated again for the mean values without four-phonon scattering and with one isotope of each element, but is held at 0.16 W/(m K).", "By the fitted force constants, the lowest optical mode at Γ is 23 cm⁻¹, moving the atoms mostly along a, with 88% of its kinetic energy on Ag and 12% on S (12% on S2); and the lowest mode of the waves that double the cell, at the zone-boundary point q = (0, 0, 1) ≡ (0, 1, 0), is 10 cm⁻¹, moving the atoms mostly along a, with 75% of its kinetic energy on Ag and 18% on S (14% on S2). Under 40 cm⁻¹ the fit can be off by tens of cm⁻¹, and can hide a weak instability. A mode can be low because its atoms are heavy, so these shares needn't show which atom is held most loosely.", "At 300 K its phonons are strongly damped. Heat then also shifts their frequencies, which is left out, and can change the value by a third or more.", "In its harmonic spectrum, by frozen waves, a mode at Γ or on the zone's boundary is too soft, beside the calculation's noise, to be sure of its frequency or that it's real.", "The remaining notes are on the crystal's structure and ground state.", "The crystal lies 28 meV per atom above another structure of this formula, one from our own calculations in space group Cc.", "Another structure of this formula, one from the Materials Project in space group Cmc2_1, lies 22 meV per atom below the crystal."]}, "run_times": {"this_property": ["Drawing of randomly displaced supercells: 1 s on 4 vCPUs (AMD EPYC).", "r²SCAN single point, 234 runs: from 4 s (18 atoms, 48 k-points) to 27 s (24 atoms, 56 k-points) on 16 vCPUs, summing to 54 min.", "r²SCAN single point, 14 runs (18 atoms, 36 k-points): 16 to 29 s each on 4 vCPUs (AMD EPYC), summing to 5.4 min.", "phono3py and FourPhonon, phonon Boltzmann transport with three-phonon scattering and randomly sampled four-phonon processes, after a fit of force constants to given forces (6 atoms, 2,090 three-phonon q-points): 4.5 min on 16 vCPUs (AMD EPYC).", "Together these used 16 vCPU-hours."]}}